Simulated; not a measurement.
{"step": "Ir(hfac)(CO)2* + H* → Ir(CO)2* + Hhfac*", "abbreviations": {"Hhfac": "hexafluoroacetylacetone (enol), C5H2O2F6", "hfac": "hexafluoroacetylacetonate, C5HO2F6"}, "face": "Ir(100)", "about": "Part of a network of reactions for the thermal atomic layer deposition of Ir on itself. The slab was cut from the crystal at rev-vdW-DF2's lattice (a = 3.859 Å), and is 7.7 Å thick, with its lowest 60% of atoms held. In rev-vdW-DF2 its surface energy is 22% above that of the lowest face that was tried, (111). In rev-vdW-DF2's tests of this slab with Cl, CO and an adatom, a finer k-mesh than the energies' moved an energy of adsorption by up to 0.009 eV (0.5%), a wider cell (where the site was the same) by 0.02 eV (0.9%), and more held layers by 0.06 eV (3.3%), where the percentages are of those energies' mean size. This face is as it was cut. A real clean Ir(100) takes on a denser, nearly hexagonal top layer, which many adsorbates undo, and which wasn't calculated.", "method": "Plane-wave PAW DFT in our DFT code. rev-vdW-DF2 made the structures and vibrations, from starts that learned potentials proposed, and r²SCAN+rVV10, optB88-vdW and RPBE are single points on those structures. optB88-vdW is close kin to rev-vdW-DF2, so their agreement shows little, and RPBE has no dispersion, so it binds large fragments too weakly. A star marks what is adsorbed. Each fragment is alone in its cell on a clean face, where a film that grows is crowded and rough. Energies are electronic, with no zero-point energy unless they say so. The slab is Ir125, with its lowest 75 atoms held, in a cell of 1.86 nm² by 25 Å, with a dipole correction. Its k-mesh is 2×2 shifted for structures and 3×3 shifted for energies, which are extrapolated from a Gaussian smearing of 0.2 eV. Each energy had a search for lower electronic states. rev-vdW-DF2's also tested for a magnet, and the other methods have spin only where it found one. Wavenumbers are with the slab held still, so by the reduced mass the stretch of a bond to one of its atoms is too low, by up to about half where that atom is much the lighter. Reactants and products are each at their lowest found, and apart, from runs that aren't among those timed here. For a metal complex that any cycle doses, a whole silane, H2, O2, O3 and N2O, that is only among the forms in which it lands from the gas. Atoms count as bonded within 1.22 times the sum of their covalent radii plus 0.1 Å, and hollows of different stacking aren't told apart.", "search": "The learned potential PET-MAD began 64 scans, and refined the lowest. Another learned potential climbed from 32 copies of the lowest tops. DFT tried 1 of the lowest paths, and a lower one may exist. Moves between sites and conformers are taken to be faster than the step. One calculator jumped between all these structures, which is the likely cause of any warning on its trajectory's energy.", "known_errors": ["Against 15 barriers of small molecules on Ru, Rh, Ir and NiAl, derived from measurements (three are those of functionals that match molecular beams, one of them RPBE), the mean absolute error was 0.41 eV (46% of the mean size) in rev-vdW-DF2, 0.50 (55%) in r²SCAN+rVV10, 0.35 (39%) in optB88-vdW and 0.16 (18%) in RPBE. On average rev-vdW-DF2 put the 7 from the gas 0.56 eV (77%) too low, the 5 splittings on the surface 0.29 eV (31%) too low and the 3 recombinations 0.28 eV (22%) too high. In rev-vdW-DF2, 29 differences between them of over 0.2 eV (0.87 on average) were 58% off, and 86% had the right sign. So rev-vdW-DF2 missed our pass mark (0.2 eV and 25%, with differences under 50% off and 85% right in sign). RPBE met it. Trends between faces are barely tested. No measured case had a halogen, a precursor or a large ligand, or was on Mo or a silicide.", "In all 26 whole reactions that were checked against tabulated enthalpies (of metal halides, carbonyls and RuO₄), all four methods put the way from the gaseous precursor to the film too far uphill, by a mean 1.6 to 1.9 eV a molecule (47% to 57% of the mean size). Their spread doesn't show this error, and how it's shared among the steps is unknown.", "A random 162 steps were searched again on PET-MAD alone, about three times as hard and from another seed. In rev-vdW-DF2 its top was over 0.1 eV lower (about 14% of a typical barrier) in 24, and that much higher in 11. Only 10 of the lower ones were converged saddles that lead to the products, and those were at most 0.5 eV lower.", "As a test of the program alone, VASP made r²SCAN+rVV10 single points on the same structures for 1099 steps of smaller fragments without spin. Its barriers differed from our DFT code's by a mean 0.004 eV (0.6% of their mean size), and by at most 0.03."], "outcome": "The top is a saddle that was converged on DFT's forces, with a negative curvature along its mode. DFT relaxations from its two sides gave the structures before and after it. Those could stop at 0.05 eV/Å, so either may be a shelf and no true minimum. It's the highest point of a path of several stages, not all of which DFT followed.", "top_above_the_reactants_eV": {"r²SCAN+rVV10": 0.92, "RPBE": 0.87}, "reaction_energy_eV": {"r²SCAN+rVV10": -0.59, "optB88-vdW": -0.53, "RPBE": -0.65, "signs": "agree"}, "rates": {"about": "By transition-state theory, at kT/h over the highest in free energy of the top and the two sides, with no tunnelling, diffusion or count of equivalent paths. Where two fragments meet, a constant is per site, and is to be multiplied by both coverages. The adsorbate's atoms vibrate harmonically on a rigid slab, with imaginary modes and those under 50 cm⁻¹ raised to that, which understates the entropy of what is loosely bound.", "°C": [200, 300, 400], "forward": {"rev-vdW-DF2_zero_point_change_to_the_top_eV": 0.09, "rev-vdW-DF2_prefactor_over_the_top_at_300_°C_per_s": "1.6e+13", "log10_rate_constant_per_s": {"rev-vdW-DF2": [2.4, 4.4, 5.7], "r²SCAN+rVV10": [2.4, 4.3, 5.7], "optB88-vdW": [2.5, 4.4, 5.8], "RPBE": [2.9, 4.8, 6.1], "range": [0.5, 0.5, 0.4], "range_without_RPBE": [0.1, 0.1, 0.1]}}, "backward": {"rev-vdW-DF2_zero_point_change_to_the_top_eV": -0.03, "rev-vdW-DF2_prefactor_over_the_top_at_300_°C_per_s": "1.3e+13", "log10_rate_constant_per_s": {"rev-vdW-DF2": [-2.6, 0.3, 2.2], "r²SCAN+rVV10": [-2.7, 0.1, 2.1], "optB88-vdW": [-2.0, 0.8, 2.7], "RPBE": [-2.8, 0.0, 2.1], "range": [0.8, 0.8, 0.6], "range_without_RPBE": [0.7, 0.7, 0.6]}}}, "in_rev-vdW-DF2": {"apart": {"Ir(hfac)(CO)2*": "Ir to 4 Ir; C to 1 Ir (×3); O to 1 Ir", "H*": "H to 2 Ir", "Ir(CO)2*": "Ir to 4 Ir", "Hhfac*": "O to 1 Ir (×2); C to 1 Ir (×2); C to 2 Ir"}, "along_the_path": {"before": {"eV_against_the_top_on_the_structures_mesh": -0.59, "parting_Ir1–O11_Å": 2.31, "forming_O6–H20_Å": 0.98, "bonded": "Ir to 4 Ir; C to 1 Ir (×4); O to 1 Ir"}, "top": {"eV_against_the_top_on_the_structures_mesh": 0.0, "parting_Ir1–O11_Å": 3.22, "forming_O6–H20_Å": 0.98, "bonded": "Ir to 4 Ir; C to 1 Ir (×4); O to 2 Ir"}, "after": {"eV_against_the_top_on_the_structures_mesh": -0.02, "parting_Ir1–O11_Å": 3.56, "forming_O6–H20_Å": 0.98, "bonded": "Ir to 4 Ir; C to 1 Ir (×4); O to 1 Ir"}}, "at_the_top": {"bonds_to_the_slab_Å": {"Ir1–Ir(s)": [2.59, 2.65, 2.7, 2.74], "C4–Ir(s)": [2.09], "C7–Ir(s)": [2.16], "C8–Ir(s)": [2.19], "C10–Ir(s)": [2.1], "O11–Ir(s)": [2.26, 2.32]}, "own_bonds_Å": {"Ir1–C2": 1.87, "C2–O3": 1.16, "Ir1–C4": 1.98, "C4–O5": 1.18, "O6–C7": 1.39, "C7–C8": 1.44, "C8–C10": 1.48, "C10–O11": 1.33, "C10–C12": 1.54, "C12–F13": 1.34, "C12–F14": 1.36, "C12–F15": 1.35, "C7–C16": 1.54, "C16–F17": 1.35, "C16–F18": 1.35, "C16–F19": 1.36}, "bader_charge_e": -0.68, "bader_charges_e": {"Ir1": 0.3, "C2": 0.94, "O3": -1.08, "C4": 0.82, "O5": -1.06, "O6": -1.04, "C7": 0.47, "C8": -0.08, "C10": 0.59, "O11": -0.98, "C12": 1.77, "F13": -0.63, "F14": -0.61, "F15": -0.63, "C16": 1.76, "F17": -0.61, "F18": -0.64, "F19": -0.63}, "work_function_eV": {"clean": 5.81, "with_it": 5.94}, "d_band_centre_of_the_bonded_atoms_when_clean_eV": -2.03, "largest_move_of_a_slab_atom_Å": 0.26, "wavenumbers_cm-1": "16i 27 40 45 51 56 57 64 74 79 94 99 114 126 156 173 181 198 217 253 278 294 296 311 364 383 393 412 425 428 455 461 476 492 506 547 556 598 636 666 720 770 772 911 963 1011 1068 1075 1112 1117 1171 1182 1213 1250 1311 1439 1807 1983 3042 3506", "structure_Å": "Ir1 0.00 0.00 1.87; C2 1.10 -0.16 3.37; O3 1.80 -0.25 4.29; C4 -1.39 1.38 2.20; O5 -1.94 1.99 3.05; O6 -1.57 -2.53 2.74; C7 -1.67 -3.86 2.35; C8 -0.47 -4.63 2.14; H9 -0.55 -5.68 2.43; C10 0.94 -4.18 2.13; O11 1.33 -2.94 1.85; C12 1.83 -4.85 3.20; F13 3.13 -4.57 3.04; F14 1.45 -4.41 4.42; F15 1.68 -6.20 3.20; C16 -2.74 -4.56 3.20; F17 -2.40 -4.48 4.51; F18 -2.92 -5.86 2.91; F19 -3.95 -3.93 3.08; H20 -2.46 -2.12 2.64; Ir(s) -1.40 -1.48 0.03; Ir(s) -1.50 1.30 0.11; Ir(s) 1.35 -1.48 0.05; Ir(s) 1.36 1.24 0.04; Ir(s) -1.49 -4.27 0.24; Ir(s) 1.40 -4.35 0.09"}}, "notes": ["Whatever has over nine atoms other than H is in a wider cell than the rest. Each energy is taken against its own cell's clean slab."], "run_times": ["a search for a fragment's poses with the learned potential PET-MAD (144 atoms): 3,826 s on 16 vCPUs (AMD EPYC).", "a search for a step's saddles with the learned potential PET-MAD (145 atoms): 6,041 s on 16 vCPUs (Intel Xeon).", "rev-vdW-DF2 search for a saddle and its ends in our DFT code, with the learned potential PET-MAD choosing the steps (145 atoms): 4,701 s on 16 vCPUs (Intel Xeon).", "rev-vdW-DF2 relaxation of a slab in our DFT code (125 atoms): 186 s on 16 vCPUs (Intel Xeon).", "a run of our DFT code that needed more memory, 2 runs (125 to 145 atoms): 433 to 450 s each on 16 vCPUs (Intel Xeon).", "rev-vdW-DF2 single point on a slab in our DFT code, with a search for lower electronic states, 2 runs (125 to 145 atoms): 417 to 863 s each on 32 vCPUs (AMD EPYC, Intel Xeon).", "r²SCAN+rVV10 single point on a slab in our DFT code, with a search for lower electronic states, 2 runs (125 to 145 atoms): 405 to 976 s each on 16 vCPUs (AMD EPYC, Intel Xeon).", "optB88-vdW single point on a slab in our DFT code, with a search for lower electronic states, 2 runs (125 to 145 atoms): 155 to 901 s each on 16 vCPUs (AMD EPYC, Intel Xeon).", "RPBE single point on a slab in our DFT code, with a search for lower electronic states, 2 runs (125 to 145 atoms): 219 to 231 s each on 16 vCPUs (AMD EPYC, Intel Xeon).", "rev-vdW-DF2 single point on a slab in our DFT code, with a search for lower electronic states (125 atoms): 291 s on 16 vCPUs (Intel Xeon).", "searches for saddles and their ends with a learned potential, and not DFT (145 atoms): 21 s on one shared H100.", "rev-vdW-DF2 force constants of an adsorbate by finite differences in our DFT code, 4 runs (145 atoms): 1,159 to 5,065 s each on 16 vCPUs (AMD EPYC, Intel Xeon)."]}